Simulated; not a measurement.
{"formula": "ScCuAu4", "space_group": "P4/mmm", "property": "plasma frequency and Fermi velocity", "method": {"name": "r²SCAN", "program": "The DFT code and BoltzTraP2 26.3.1", "known_error": "In our tests on 28 metals, its plasma frequencies missed the measured ones by 13% in the median and were mostly too high, most of all in the magnets Fe and FeSn, at 1.7 and 2.6 times the measured."}, "notes": ["BoltzTraP2 interpolated the bands from 192 irreducible k-points. The sums over the Fermi surface are at 300 K, without spin–orbit coupling. The plasma frequency is Drude's, unscreened. All electrons are taken to have one mean free path λ, which isn't calculated. Correlations that make electrons heavier are left out."], "structure": {"cell": {"a": 3.436, "c": 8.712}, "sites": [["Sc", "1a", 0, 0, 0], ["Cu", "1d", 0.5, 0.5, 0.5], ["Au", "2g", 0, 0, 0.3446], ["Au", "2h", 0.5, 0.5, 0.1726]], "relaxed_in": "r²SCAN", "starting_structure": "a calculated one from the Open Quantum Materials Database"}, "values": {"plasma_frequency_eV": 5.76, "rms_fermi_velocity_1e5_m_per_s": 8.04, "resistivity_times_mean_free_path_1e-16_ohm_m2": 12.2, "lowest_plasma_frequency_eV": 5.64, "highest_plasma_frequency_eV": 5.99, "resistivity_times_mean_free_path_along_best_axis_1e-16_ohm_m2": 10.8, "resistivity_times_mean_free_path_along_worst_axis_1e-16_ohm_m2": 13.0}, "ground_state": {"method": "r²SCAN", "program": "dft", "energy_above_hull_meV_per_atom": 89, "magnetic_order": "none"}, "notes_on_the_results": {"notes": ["The plasma frequency is 5.64 eV in the ab plane and 5.99 along c, with a root mean square of 5.76. On their own k-mesh, these sums have 0.34 states per eV and atom at the Fermi level.", "The resistivity times λ is 13.0 × 10⁻¹⁶ Ω m² in the ab plane and 10.8 along c, with a harmonic mean of 12.2."]}, "run_times": {"this_property": ["r²SCAN single point with band energies, 3 runs (6 atoms, 432 k-points): from 16 s (bands at 84 k-points) to 34 s (bands at 320 k-points) on 4 vCPUs (Intel Xeon), summing to 73 s.", "BoltzTraP2, band interpolation and Boltzmann transport, 2 runs (6 atoms, 4 bands): 7 s (84 irreducible k-points) and 7 s (192 irreducible k-points) on 4 vCPUs (AMD EPYC).", "Together these used 5.8 vCPU-minutes."]}}